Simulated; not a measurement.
{"formula": "Y3Sc2Ge3", "space_group": "P6_3/mcm", "property": "magnetic ground state among collinear orders", "method": {"name": "r²SCAN", "program": "dft", "known_error": "On metals with no moment on V to Ni or in an f shell in our tests, it told rightly whether a magnet has a net moment or is an antiferromagnet in 4 of 7, gave moments to 7 of 18 that have no magnetic order, and made weak magnets' moments several times too large. Its competing phases and elements may have used any of our builds. Put on one zero, their energies agreed within 0.13 meV per atom in nine of ten, but about one magnetic run in fifty ended in another state."}, "notes": ["The moments are spins alone, and a site's is that within a sphere whose radius is about 0.4 of its atom's shortest bond.", "The polarisation is averaged over about 0.1 eV."], "caution": "Some of these results are doubtful; see the notes after them.", "values": {"magnetic_order": "ferromagnetic", "kind_of_order_is_decided_in_this_method": false, "net_moment_μB_per_formula_unit": 0.7, "magnetisation_T": 0.045, "site_moments_μB": {"Y": 0.04, "Sc": 0.15}, "spin_polarisation_at_fermi_level_percent": 19, "list_of_orders": [{"order": "parallel spins", "energy_meV_per_magnetic_atom": 0}, {"order": "no moments", "energy_meV_per_magnetic_atom": 2.1}]}, "structure": {"cell": {"a": 8.33, "c": 6.119}, "sites": [["Y", "6g", 0.2465, 0, 0.25], ["Sc", "4d", "1/3", "2/3", 0], ["Ge", "6g", 0.603, 0, 0.25]], "relaxed_in": "r²SCAN", "starting_structure": "a calculated one, made by putting other elements into a structure from the Materials Project or the Crystallography Open Database and relaxing it with the learned potential PET-OMat"}, "ground_state": {"method": "r²SCAN", "program": "dft", "energy_above_hull_meV_per_atom": 2}, "notes_on_the_results": {"notes": ["By their coarse meshes of k-points, the list's energies can be several meV off.", "The magnetic order is undecided, since the lowest states are too close to rank with confidence. One of them has no moments, and the values are for another. DFT often gives a metal weak moments that the real one lacks, so this one's may not be real.", "No state is clearly lower than this one, of those found from 14 collinear starts. The list's distances and energies, per Sc, are from rougher runs with fewer k-points, on the structure relaxed from parallel spins. With the full k-points, and relaxed only where that promised a gain, the best other state lies 2.8 meV per Sc higher. One rougher run, whose opposed spins are slight within the atomic spheres, ended 0.3 meV per Sc above parallel spins, and isn't counted among the other states."]}}